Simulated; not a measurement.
{"formula": "Sr2Pd6Ge", "space_group": "P-3m1", "property": "optical response and colour of a metal", "method": {"name": "r²SCAN", "program": "dft", "known_error": "In our tests on 21 metals, its reflectance near 633 nm missed the measured one by 4 percentage points in the median, but by 19 to 28 in copper, TiN and AuAl₂, and in an earlier test by 38 in VN."}, "notes": ["The spectrum is that of independent particles, without local fields or spin–orbit coupling. The free electrons' damping isn't calculated, but taken as 0.1 eV. The transitions between bands are smeared by 0.1 eV, and their lifetimes, which would smooth peaks and dips, are left out.", "A reflectance is a flat surface's at normal incidence, and the colour is that of its mirror reflection in daylight. They and ε are means over polarisations. The film is free-standing and has that mean ε, and the sunlight is AM1.5G. The sphere is far smaller than the wavelength, and a value for a range is a mean over photon energy. The dip is the lowest clear local minimum from 390 to 750 nm, and its place is only rough.", "The lowest plasmon is taken as the first energy at which ε₁ rises through zero with an ε₂ under 2, or under 5 if that zero is sharp. The strongest peak of energy loss can lie far higher. Over 8 eV ε₁ often grazes zero, so the plasmon can be many eV wide, and another zero could have counted. Its energy hasn't been tested against measurement."], "structure": {"cell": {"a": 5.805, "c": 5.864}, "sites": [["Sr", "2d", "1/3", "2/3", 0.1748], ["Pd", "6i", 0.1698, 0.8302, 0.6906], ["Ge", "1a", 0, 0, 0]], "relaxed_in": "r²SCAN", "starting_structure": "a calculated one from the Alexandria database"}, "values": {"unscreened_plasma_energy_of_free_electrons_eV": 4.21, "least_unscreened_plasma_energy_over_polarisations_eV": 3.37, "polarisation_of_plasmon_and_onset": "along c", "lowest_plasmon_eV": 23.65, "interband_onset_eV": null, "reflectance_percent": {"450 nm": 47, "550 nm": 52, "633 nm": 54, "650 nm": 53}, "permittivity_at_633_nm": {"ε1": -0.8, "ε2": 17}, "dip_in_reflectance": {"wavelength_nm": 420, "reflectance_percent": 45}, "interband_ε2": {"0.5 eV": 31, "0.75 eV": 32, "1 eV": 33, "1.25 eV": 19, "1.5 eV": 17, "2 eV": 16, "3 eV": 12, "5 eV": 5.5}, "plasmonic_quality_−ε1/ε2_at_633_nm": 0.05, "colour_CIELAB": {"L*": 77, "a*": -1, "b*": 4, "C*": 4}, "sunlight_absorbed_by_an_opaque_piece_percent": 44, "daylight_through_a_10_nm_film_percent": 29, "width_of_hyperbolic_range_eV": 0.0, "absorption_of_a_small_sphere_in_water_um2_per_um3": {"400 to 700 nm": 20, "700 to 1350 nm": 6.4}, "mean_interband_ε2_from_800_to_2500_nm": 26}, "ground_state": {"method": "r²SCAN", "program": "dft", "energy_above_hull_meV_per_atom": 51, "magnetic_order": "none"}, "notes_on_the_results": {"notes": ["The free electrons' plasma energy is 4.21 eV (3.4 across c and 5.5 along c). The plasmon is given for light polarised along c, where the crystal conducts best. That polarisation's ε₁ first rises through zero at 4.18 eV, but with an ε₂ of 5.2 that is too damped to count as a plasmon. The lowest zero that is sharp, or has little loss, is the plasmon at 23.65 eV.", "Up to 8 eV, the mean ε₂ of the transitions between bands has a local peak of 34 at 0.9 eV. For light polarised along c, the ε₂ of the transitions between bands is already over 1 at 0.3 eV, the lowest energy that is looked at, so no onset is given. A clear window, in which it stays under 1 just above the plasmon, is looked for only where the plasmon lies under 5 eV.", "At 633 nm, by axis, ε is 2.2 + 19i across c and −6.7 + 14i along c. Depending on the polarisation, it reflects 51% across c and 59% along c, a contrast of 9 points by the unrounded values.", "The absorption of a small sphere of it in water has no strong, clear peak between 0.5 and 5 eV, but rises to 85 μm² per μm³ by 5 eV. The sphere's plasmon needs ε₁ near −3.5 and a small ε₂.", "From 1.31 eV to 2.33 eV, ε₁ is negative for one polarisation and positive for another, and that is the widest of several such stretches. But to count as hyperbolic it has to be larger in size than ε₂ in both, and no such range is 0.05 eV wide. Within that stretch it comes nearest at 1.88 eV, where ε is 2.7 + 18i across c and −7.0 + 16i along c.", "The remaining notes are on the crystal's structure and ground state.", "The crystal lies 51 meV per atom above another structure of this formula, one built by analogy with a form of Ac₂Pd₆Ge, in space group Fm-3m."]}, "run_times": {"this_property": ["r²SCAN single point with independent-particle optics (9 atoms, 486 k-points, 163 bands, k·p interpolation between the k-points): 3.1 min on 4 vCPUs (Intel Xeon)."]}}